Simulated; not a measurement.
{"step": "Al(CH3)F2* → Al(CH3)F* + F*", "face": "Ni₂Al₃(10-11)", "about": "Part of a network of reactions for the thermal atomic layer deposition of Ni2Al3 on itself. The slab was cut from the crystal at rev-vdW-DF2's lattice (a = 4.023, c = 4.895 Å), and is 8.5 Å thick, with its lowest 56% of atoms held and Al outermost. In rev-vdW-DF2 it had the lowest surface energy of 27 endings of 9 low-index faces that aren't polar, each in its smallest cell, at chemical potentials midway between those of the film's equilibria with its two neighbouring solids. In rev-vdW-DF2's tests of this slab with Cl, CO and an adatom, a finer k-mesh than the energies' moved an energy of adsorption by up to 0.01 eV (0.9%), a wider cell (where the site was the same) by 0.01 eV (0.9%), and more held layers by 0.04 eV (2.9%), where the percentages are of those energies' mean size.", "method": "Plane-wave PAW DFT in our DFT code. rev-vdW-DF2 made the structures and vibrations, from starts that learned potentials proposed, and r²SCAN+rVV10, optB88-vdW and RPBE are single points on those structures. optB88-vdW is close kin to rev-vdW-DF2, so their agreement shows little, and RPBE has no dispersion, so it binds large fragments too weakly. A star marks what is adsorbed. Each fragment is alone in its cell on a clean face, where a film that grows is crowded and rough. Energies are electronic, with no zero-point energy unless they say so. The slab is Al60Ni30, with its lowest 50 atoms held, in a cell of 1.21 nm² by 27.5 Å, with a dipole correction. Its k-mesh is 2×2 shifted for structures and 3×3 for energies, which are extrapolated from a Gaussian smearing of 0.2 eV. Each energy had a search for lower electronic states. rev-vdW-DF2's also tested for a magnet, and the other methods have spin only where it found one. Wavenumbers are with the slab held still, so by the reduced mass the stretch of a bond to one of its atoms is too low, by up to about half where that atom is much the lighter. Reactants and products are each at their lowest found, and apart, from runs that aren't among those timed here. Free molecules and solids were relaxed in rev-vdW-DF2 too, in cells and meshes of their own, and each method has one cutoff for them and the slab. Atoms count as bonded within 1.22 times the sum of their covalent radii plus 0.1 Å, and hollows of different stacking aren't told apart.", "search": "The learned potential PET-MAD began 18 scans and 40 guesses with the bonds half made, and refined the lowest, which it also tried at 24 other places. Another learned potential climbed from 32 copies of the lowest tops. DFT tried 2 of the lowest paths, and a lower one may exist. Moves between sites and conformers are taken to be faster than the step. One calculator jumped between all these structures, which is the likely cause of any warning on its trajectory's energy.", "known_errors": ["Against 15 barriers of small molecules on Ru, Rh, Ir and NiAl, derived from measurements (three are those of functionals that match molecular beams, one of them RPBE), the mean absolute error was 0.41 eV (46% of the mean size) in rev-vdW-DF2, 0.50 (55%) in r²SCAN+rVV10, 0.35 (39%) in optB88-vdW and 0.16 (18%) in RPBE. On average rev-vdW-DF2 put the 7 from the gas 0.56 eV (77%) too low, the 5 splittings on the surface 0.29 eV (31%) too low and the 3 recombinations 0.28 eV (22%) too high. In rev-vdW-DF2, 29 differences between them of over 0.2 eV (0.87 on average) were 58% off, and 86% had the right sign. So rev-vdW-DF2 missed our pass mark (0.2 eV and 25%, with differences under 50% off and 85% right in sign). RPBE met it. Trends between faces are barely tested. No measured case had a halogen, a precursor or a large ligand, or was on Mo or a silicide.", "In all 26 whole reactions that were checked against tabulated enthalpies (of metal halides, carbonyls and RuO₄), all four methods put the way from the gaseous precursor to the film too far uphill, by a mean 1.6 to 1.9 eV a molecule (47% to 57% of the mean size). Their spread doesn't show this error, and how it's shared among the steps is unknown.", "A random 162 steps were searched again on PET-MAD alone, about three times as hard and from another seed. In rev-vdW-DF2 its top was over 0.1 eV lower (about 14% of a typical barrier) in 24, and that much higher in 11. Only 10 of the lower ones were converged saddles that lead to the products, and those were at most 0.5 eV lower.", "As a test of the program alone, VASP made r²SCAN+rVV10 single points on the same structures for 1099 steps of smaller fragments without spin. Its barriers differed from our DFT code's by a mean 0.004 eV (0.6% of their mean size), and by at most 0.03."], "outcome": "The top is a saddle that was converged on DFT's forces, with a negative curvature along its mode. DFT relaxations from its two sides gave the structures before and after it. Those could stop at 0.05 eV/Å, so either may be a shelf and no true minimum.", "top_above_the_reactants_eV": {"rev-vdW-DF2": 0.52, "r²SCAN+rVV10": 0.61, "optB88-vdW": 0.53, "RPBE": 0.45, "range": "0.16 eV, 30% of their mean size (0.09 eV without RPBE)"}, "top_above_the_free_molecule_eV": {"rev-vdW-DF2": -1.8, "r²SCAN+rVV10": -1.97, "optB88-vdW": -1.9, "RPBE": -1.31, "range": "0.66 eV, 38% of their mean size (0.17 eV without RPBE)", "signs": "agree"}, "reaction_energy_eV": {"rev-vdW-DF2": 0.42, "r²SCAN+rVV10": 0.4, "optB88-vdW": 0.47, "RPBE": 0.35, "range": "0.12 eV, 29% of their mean size (0.07 eV without RPBE)", "signs": "agree"}, "rates": {"about": "By transition-state theory, at kT/h over the highest in free energy of the top and the two sides, with no tunnelling, diffusion or count of equivalent paths. Where two fragments meet, a constant is per site, and is to be multiplied by both coverages. The adsorbate's atoms vibrate harmonically on a rigid slab, with imaginary modes and those under 50 cm⁻¹ raised to that, which understates the entropy of what is loosely bound.", "°C": [200, 300, 400], "forward": {"rev-vdW-DF2_zero_point_change_to_the_top_eV": -0.02, "rev-vdW-DF2_prefactor_over_the_top_at_300_°C_per_s": "1.3e+13", "log10_rate_constant_per_s": {"rev-vdW-DF2": [7.7, 8.7, 9.4], "r²SCAN+rVV10": [6.8, 7.9, 8.7], "optB88-vdW": [7.7, 8.6, 9.3], "RPBE": [8.5, 9.4, 9.9], "range": [1.7, 1.5, 1.2], "range_without_RPBE": [0.9, 0.8, 0.7]}}, "backward": {"rev-vdW-DF2_zero_point_change_to_the_top_eV": 0.0, "rev-vdW-DF2_prefactor_over_the_top_at_300_°C_per_s": "4.5e+12", "log10_rate_constant_per_s": {"rev-vdW-DF2": [11.6, 11.8, 11.9], "r²SCAN+rVV10": [10.5, 10.9, 11.1], "optB88-vdW": [12.1, 12.2, 12.3], "RPBE": [11.6, 11.8, 12.0], "range": [1.6, 1.3, 1.2], "range_without_RPBE": [1.6, 1.3, 1.2]}}, "from_the_gas": {"about": "Of an ideal gas that is trapped at every collision, and then either leaves or takes this step, on 15 sites a nm².", "collisions_per_site_and_s_at_10_Pa": [9000.0, 8200.0, 7600.0], "log10_chance_per_collision": {"rev-vdW-DF2": [0.0, 0.0, 0.0], "r²SCAN+rVV10": [0.0, 0.0, 0.0], "optB88-vdW": [0.0, 0.0, 0.0], "RPBE": [0.0, 0.0, 0.0], "range": [0.0, 0.0, 0.0], "range_without_RPBE": [0.0, 0.0, 0.0]}}}, "in_rev-vdW-DF2": {"apart": {"Al(CH3)F2*": "Al to 1 Al; F to 1 Al (×2)", "Al(CH3)F*": "Al to 4 Al; F to 1 Al", "F*": "F to 2 Al"}, "along_the_path": {"before": {"eV_against_the_top_on_the_structures_mesh": -0.52, "parting_Al1–F6_Å": 1.88, "bonded": "Al to 1 Al; F to 1 Al (×2)"}, "top": {"eV_against_the_top_on_the_structures_mesh": 0.0, "parting_Al1–F6_Å": 3.39, "bonded": "Al to 2 Al; F to 1 Al (×2)"}, "after": {"eV_against_the_top_on_the_structures_mesh": -0.05, "parting_Al1–F6_Å": 4.12, "bonded": "Al to 3 Al; F to 1 Al (×2)"}}, "at_the_top": {"bonds_to_the_slab_Å": {"Al1–Al(s)": [2.51, 3.13], "F6–Al(s)": [1.71], "F7–Al(s)": [1.87]}, "own_bonds_Å": {"Al1–C2": 1.96, "C2–H3": 1.1, "C2–H4": 1.1, "C2–H5": 1.1, "Al1–F7": 1.85}, "bader_charge_e": -1.56, "bader_charges_e": {"Al1": 1.03, "C2": -0.73, "H3": 0.01, "H4": 0.01, "H5": 0.01, "F6": -0.92, "F7": -0.97}, "work_function_eV": {"clean": 3.87, "with_it": 4.13}, "largest_move_of_a_slab_atom_Å": 0.41, "wavenumbers_cm-1": "45i 73 87 88 101 109 144 146 211 350 430 534 607 638 662 1171 1394 1398 2932 3008 3025", "structure_Å": "Al1 0.00 0.00 2.32; C2 0.00 0.35 4.25; H3 -0.01 -0.60 4.80; H4 0.90 0.91 4.56; H5 -0.89 0.93 4.55; F6 1.62 -2.95 1.95; F7 -1.63 -0.80 1.95; Al(s) -1.90 -1.20 0.14; Al(s) 1.01 -0.22 0.03; Al(s) 1.53 -3.15 0.26"}}, "notes": ["No barrier was sought between the gas and its adsorbed state."], "run_times": ["a search for a fragment's poses with the learned potential PET-MAD (97 atoms): 536 s on 16 vCPUs (AMD EPYC).", "a search for a step's saddles with the learned potential PET-MAD (97 atoms): 1,140 s on 16 vCPUs (Intel Xeon).", "rev-vdW-DF2 search for a saddle and its ends in our DFT code, with the learned potential PET-MAD choosing the steps (97 atoms): 1,049 s on 16 vCPUs (Intel Xeon).", "rev-vdW-DF2 relaxation of a slab in our DFT code (90 atoms): 31 s on 16 vCPUs (AMD EPYC).", "rev-vdW-DF2 single point on a slab in our DFT code, with a search for lower electronic states, 3 runs (90 to 97 atoms): 22 to 587 s each on 16 vCPUs (AMD EPYC, Intel Xeon).", "r²SCAN+rVV10 single point on a slab in our DFT code, with a search for lower electronic states, 2 runs (90 to 97 atoms): 209 to 497 s each on 16 vCPUs (Intel Xeon).", "optB88-vdW single point on a slab in our DFT code, with a search for lower electronic states, 2 runs (90 to 97 atoms): 108 to 123 s each on 16 vCPUs (Intel Xeon).", "RPBE single point on a slab in our DFT code, with a search for lower electronic states, 2 runs (90 to 97 atoms): 78 to 205 s each on 16 vCPUs (Intel Xeon).", "searches for saddles and their ends with a learned potential, and not DFT (97 atoms): 23 s on one shared H100.", "rev-vdW-DF2 force constants of an adsorbate by finite differences in our DFT code, 2 runs (97 atoms): 426 to 1,266 s each on 16 vCPUs (Intel Xeon)."]}